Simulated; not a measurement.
{"formula": "Mn3Ru4Ga", "space_group": "Pmmm", "property": "Mössbauer parameters", "of": {"nucleus": "99Ru"}, "method": {"name": "r²SCAN", "program": "dft", "known_error": "In our tests its isomer shifts missed 11 measured ones by 0.06 mm/s on average, of a range of 1.9."}, "notes": ["The parameters are for atoms at rest. Velocities are for the γ ray of 89.4 keV. The coupling is eQVzz, for the excited level's tabulated quadrupole moment Q of +231 mb (Stone, IAEA, INDC(NDS)-0833, 2021). A site's number counts its element's sites in the structure's order.", "The hyperfine field rests on the calculated magnetic order, leaves out its orbital and dipolar parts, which can be as large, and isn't given as a value. In our tests on two oxides, with parallel spins, it was 0.9 and 2.9 times the measured one.", "The isomer shift is against Ru metal, from the density at the nucleus by a straight line that is fitted to the measured shifts of 11 sites. Four of those are complex ions, which we calculated in salts of our own choice. We haven't compared this nucleus's calculated couplings with measured ones.", "The gradients are those of the magnetic state, whose order, uneven filling of the orbitals or slight distortion can give a site a gradient or an asymmetry that the structure's symmetry forbids.", "The remaining notes are on the crystal's structure and ground state.", "r²SCAN can give a metal moments that are too large, or that the real one lacks, and can choose the wrong order.", "r²SCAN's large moments on Mn made several metals' volumes over 5% too large in our tests."], "structure": {"cell": {"a": 3.03, "b": 4.2, "c": 8.412}, "sites": [["Mn", "1a", 0, 0, 0], ["Mn", "2r", 0, 0.5, 0.2497], ["Ru", "1f", 0.5, 0.5, 0], ["Ru", "1h", 0.5, 0.5, 0.5], ["Ru", "2s", 0.5, 0, 0.2454], ["Ga", "1c", 0, 0, 0.5]], "relaxed_in": "r²SCAN", "starting_structure": "a calculated one from the Alexandria database"}, "values": {"sites": {"Ru1": {"isomer_shift_mm_per_s": -0.1, "quadrupole_coupling_mm_per_s": 0.16, "Vzz_1e21_V_per_m2": 2.09, "asymmetry": 0.08, "Vzz_axis": "along a", "contact_hyperfine_field_T": null}, "Ru2": {"isomer_shift_mm_per_s": -0.39, "quadrupole_coupling_mm_per_s": -0.24, "Vzz_1e21_V_per_m2": -3.05, "asymmetry": 0.59, "Vzz_axis": "along b", "contact_hyperfine_field_T": null}, "Ru3": {"isomer_shift_mm_per_s": -0.21, "quadrupole_coupling_mm_per_s": 0.15, "Vzz_1e21_V_per_m2": 1.99, "asymmetry": 0.56, "Vzz_axis": "along a", "contact_hyperfine_field_T": null}}, "mean_isomer_shift_mm_per_s": -0.23}, "ground_state": {"method": "r²SCAN", "program": "dft", "energy_above_hull_meV_per_atom": 26, "magnetic_order": "ferrimagnetic"}, "notes_on_the_results": {"notes": ["At Ru1 the calculation gives a contact hyperfine field of −3.0 T, counted as positive along the crystal's net spin moment.", "At Ru2 the calculation gives a contact hyperfine field of −15.4 T, counted as positive along the crystal's net spin moment.", "At Ru3 the calculation gives a contact hyperfine field of −9.1 T, counted as positive along the crystal's net spin moment.", "By Löwdin's projections, Ru1's d orbitals hold 7.46 electrons, and dxy + dx²−y² − (dxz + dyz)/2 − dz² is +0.05, with z along the axis of Vzz; Ru2's d orbitals hold 7.50 electrons, and dxy + dx²−y² − (dxz + dyz)/2 − dz² is −0.08, with z along the axis of Vzz; Ru3's d orbitals hold 7.48 electrons, and dxy + dx²−y² − (dxz + dyz)/2 − dz² is +0.04, with z along the axis of Vzz. These counts move charge from anions to cations, so they compare only between sites with like neighbours, and to about 0.03 electron. A positive imbalance makes Vzz more positive, but uneven p orbitals, which aren't counted, often outweigh it."]}, "run_times": {"this_property": ["r²SCAN single point with electric field gradients, 2 runs (8 atoms, spin-polarised): 51 s (1,728 k-points) and 86 s (3,528 k-points) on 16 vCPUs (AMD EPYC).", "r²SCAN single point (8 atoms, 800 k-points, spin-polarised): 37 s on 16 vCPUs (AMD EPYC).", "Together these used 46 vCPU-minutes."]}}